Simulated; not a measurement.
{"formula": "PbNi(SO4)2", "space_group": "C2/m", "property": "magnetic ground state among collinear orders", "method": {"name": "r²SCAN+U (U = 2.4 eV on Ni)", "program": "dft", "known_error": "On oxides and halides with a U in our tests, it told rightly whether a magnet has a net moment or is an antiferromagnet in 158 of 184, missed measured ordered moments by 0.3 μB on average, and gave an order to 10 of 11 that really have none. Its competing phases and elements may have used any of our builds. Put on one zero, their energies agreed within 0.13 meV per atom in nine of ten, but about one magnetic run in fifty ended in another state."}, "notes": ["The moments are spins alone, and a site's is that within a sphere whose radius is about 0.4 of its atom's shortest bond.", "The values with spin–orbit coupling rest on a further run, with no atom moved and the spins started along c. All the others leave it out.", "In our tests on oxides of divalent Mn or Ni, the gap in r²SCAN with a U was mostly too narrow, by up to 1.8 eV.", "With spin–orbit coupling a gap in r²SCAN+U is usually too narrow, so it needn't be nearer the real one than the gap without."], "caution": "Some of these results are doubtful; see the notes after them.", "values": {"magnetic_order": "antiferromagnetic", "kind_of_order_is_decided_in_this_method": true, "net_moment_μB_per_formula_unit": 0.0, "site_moments_μB": {"Ni": [1.74, -1.74]}, "with_spin_orbit": {"sizes_of_spin_moments_μB": {"Ni": 1.74}}, "without_it_on_the_same_k_points": {"sizes_of_spin_moments_μB": {"Ni": 1.74}}, "list_of_orders": [{"order": "the ground state's order (spins opposed in half of the Ni–Ni pairs at 4.82 Å and all at 7.42 Å)", "energy_meV_per_magnetic_atom": -2.4}, {"order": "spins opposed in half of the Ni–Ni pairs at 4.82 Å and none at 7.42 Å", "energy_meV_per_magnetic_atom": -2.4}, {"order": "spins opposed in none of the Ni–Ni pairs at 4.82 Å and all at 7.42 Å", "energy_meV_per_magnetic_atom": 0.0}, {"order": "parallel spins", "energy_meV_per_magnetic_atom": 0}, {"order": "spins opposed in all of the Ni–Ni pairs at 4.82 Å and all at 7.42 Å", "energy_meV_per_magnetic_atom": 0.0}]}, "structure": {"cell": {"a": 8.098, "b": 5.214, "c": 7.424, "beta": 94.11}, "sites": [["Pb", "2a", 0, 0, 0], ["Ni", "2c", 0, 0, 0.5], ["S", "4i", 0.3704, 0, 0.7145], ["O", "4i", 0.245, 0, 0.5648], ["O", "4i", 0.3049, 0, 0.8959], ["O", "8j", 0.0226, 0.2673, 0.2961]], "relaxed_in": "r²SCAN+U (U = 2.4 eV on Ni)", "starting_structure": "a calculated one from the Alexandria database"}, "ground_state": {"method": "r²SCAN+U", "program": "dft", "energy_above_hull_meV_per_atom": 7}, "notes_on_the_results": {"notes": ["By their coarse meshes of k-points, the list's energies can be several meV off.", "Spins are opposed in half of the Ni–Ni pairs at 4.82 Å and in all at 5.21 Å. The spins form alternating (1 1 −1) layers, 3.8 Å apart.", "This is the lowest state found from seven collinear starts. The list's distances and energies, per Ni, are from rougher runs with fewer k-points, on the structure relaxed from parallel spins. With the full k-points, and relaxed only where that promised a gain, this state lies 2.4 meV per Ni below parallel spins. Relaxing this order promised next to no gain, so its structure is the one to which the parallel start relaxed. The list leaves out further states, from +0.1 up."]}}